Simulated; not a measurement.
{"formula": "Zr4Cu3As8", "space_group": "P-4m2", "property": "electric field gradients and quadrupole couplings", "method": {"name": "r²SCAN", "program": "dft", "known_error": "In our tests on 74 crystals, 83 quadrupole couplings of various elements lay typically 10% from the measured ones, and within 25% four times in five, though small ones can be far off."}, "notes": ["The gradients are for atoms at rest. Vzz is the tensor's principal value of largest size. A coupling is the size of eQVzz/h, for the isotope's tabulated quadrupole moment Q (Stone, IAEA, INDC(NDS)-0833, 2021). A site's number counts its element's sites in the structure's order."], "caution": "Some of these results are doubtful; see the notes after them.", "values": {"sites": {"Zr1": {"Vzz_1e21_V_per_m2": null}, "Zr2": {"Vzz_1e21_V_per_m2": 2.18, "asymmetry": 0.71, "isotope": "91Zr", "quadrupole_coupling_size_MHz": 9.27, "highest_NQR_line_MHz": 2.57}, "Cu1": {"Vzz_1e21_V_per_m2": 0.45, "asymmetry": 0.0, "Vzz_axis": "along c", "isotope": "63Cu", "quadrupole_coupling_size_MHz": 2.4, "highest_NQR_line_MHz": 1.2}, "Cu2": {"Vzz_1e21_V_per_m2": 0.44, "asymmetry": 0.0, "Vzz_axis": "along c", "isotope": "63Cu", "quadrupole_coupling_size_MHz": 2.34, "highest_NQR_line_MHz": 1.17}, "Cu3": {"Vzz_1e21_V_per_m2": 0.76, "asymmetry": 0.0, "Vzz_axis": "along c", "isotope": "63Cu", "quadrupole_coupling_size_MHz": 4.05, "highest_NQR_line_MHz": 2.03}, "As1": {"Vzz_1e21_V_per_m2": -18.9, "asymmetry": 0.0, "isotope": "75As", "quadrupole_coupling_size_MHz": 142, "highest_NQR_line_MHz": 71.0}, "As2": {"Vzz_1e21_V_per_m2": -18.1, "asymmetry": 0.0, "isotope": "75As", "quadrupole_coupling_size_MHz": 136, "highest_NQR_line_MHz": 68.1}, "As3": {"Vzz_1e21_V_per_m2": -2.54, "asymmetry": 0.44, "isotope": "75As", "quadrupole_coupling_size_MHz": 19.1, "highest_NQR_line_MHz": 9.86}, "As4": {"Vzz_1e21_V_per_m2": 4.86, "asymmetry": 0.01, "isotope": "75As", "quadrupole_coupling_size_MHz": 36.6, "highest_NQR_line_MHz": 18.3}}}, "structure": {"cell": {"a": 3.77, "c": 18.681}, "sites": [["Zr", "2g", 0, 0.5, 0.1426], ["Zr", "2g", 0, 0.5, 0.6307], ["Cu", "1a", 0, 0, 0], ["Cu", "1b", 0.5, 0.5, 0], ["Cu", "1c", 0.5, 0.5, 0.5], ["As", "2e", 0, 0, 0.2555], ["As", "2f", 0.5, 0.5, 0.2549], ["As", "2g", 0, 0.5, 0.4211], ["As", "2g", 0, 0.5, 0.9112]], "relaxed_in": "r²SCAN", "starting_structure": "a calculated one, made by putting other elements into a structure from the Materials Project or the Crystallography Open Database and relaxing it with the learned potential PET-OMat"}, "ground_state": {"method": "r²SCAN", "program": "dft", "energy_above_hull_meV_per_atom": 32, "magnetic_order": "none"}, "notes_on_the_results": {"notes": ["In 10²¹ V/m², Vzz comes out as +0.23 (asymmetry 0.93) at Zr1. That isn't given as a value, since it changes much with the k-points.", "At Cu3, a coarser mesh of k-points changes the gradient by 11%.", "By Löwdin's projections, Cu1's d orbitals hold 9.76 electrons, and dxy + dx²−y² − (dxz + dyz)/2 − dz² is +0.02, with z along the axis of Vzz; Cu2's d orbitals hold 9.76 electrons, and dxy + dx²−y² − (dxz + dyz)/2 − dz² is +0.02, with z along the axis of Vzz; Cu3's d orbitals hold 9.70 electrons, and dxy + dx²−y² − (dxz + dyz)/2 − dz² is +0.03, with z along the axis of Vzz. These counts move charge from anions to cations, so they compare only between sites with like neighbours, and to about 0.03 electron. A positive imbalance makes Vzz more positive, but uneven p orbitals, which aren't counted, often outweigh it.", "At Zr2, As1, As2, As3 and As4, a coarser mesh of k-points may change the gradient by up to a quarter, or by 0.04 × 10²¹ V/m² where it is small.", "Where the asymmetry is near 1, Vzz's sign and axis say little."]}, "run_times": {"this_property": ["r²SCAN single point with electric field gradients, 2 runs (15 atoms): 26 s (507 k-points) and 38 s (864 k-points) on 16 vCPUs.", "r²SCAN single point (15 atoms, 507 k-points): 25 s on 16 vCPUs (AMD EPYC).", "Together these used 24 vCPU-minutes."]}}